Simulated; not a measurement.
{"series": "Ni(tmeda)(C2H5)Cl* (tmeda is tetramethylethylenediamine, C6H16N2), on the clean faces of conductors", "what_changes": "the face", "about": "These values are gathered from the members' own records, and the series may have further members that aren't given here. A pair of members is compared in the methods that have both. The methods disagree on it if two put it in opposite orders, each by more than any stated margin, and it's otherwise too close to tell if one is within that margin. Signs are counted likewise. A percentage is null where the mean size is within the margin. Agreement between methods doesn't show that they're right.", "quantities": [{"quantity": "the energy of Ni(solid) + 8 CH4(g) + 2 NH3(g) + HCl(g) → Ni(tmeda)(C2H5)Cl* + 9 H2(g), in eV", "methods_and_checks": ["Plane-wave PAW DFT. rev-vdW-DF2 made the structures and vibrations, from starts that learned potentials proposed, and r²SCAN+rVV10, optB88-vdW and RPBE are single points on those structures. optB88-vdW is close kin to rev-vdW-DF2, so their agreement shows little, and RPBE has no dispersion, so it binds large fragments too weakly. A star marks what is adsorbed. Each fragment is alone in its cell on a clean face, where a film that grows is crowded and rough. Energies are electronic, with no zero-point energy unless they say so. Against 9 binding energies of H, O and small molecules on Ru, Rh and Ir, derived from measurements, the mean absolute error was 0.33 eV (29% of the mean size) in rev-vdW-DF2, 0.49 (43%) in r²SCAN+rVV10, 0.33 (29%) in optB88-vdW and 0.29 (25%) in RPBE. In rev-vdW-DF2, all of them were too strong. RPBE's error is mostly that of NH₃ and two alkanes, which it binds too weakly or not at all. In rev-vdW-DF2, 7 differences between them of over 0.2 eV (0.61 on average) were 25% off, and 100% had the right sign. So rev-vdW-DF2 missed our pass mark (0.2 eV and 25%, with differences under 50% off and 85% right in sign). Trends between faces are barely tested. No measured case had a halogen, a precursor or a large ligand, or was on Mo or a compound. In all 26 whole reactions that were checked against tabulated enthalpies (of metal halides, carbonyls and RuO₄), all four methods put the way from the gaseous precursor to the film too far uphill, by a mean 1.6 to 1.9 eV a molecule (47% to 57% of the mean size). Their spread doesn't show this error, and how it's shared among the steps is unknown."], "members": [{"member": "Ni(111)", "note": "In DFT 2 of its 5 starts didn't stay whole, and the lowest of those became Ni(tmeda)* + C2H5* + Cl*, so this minimum may be a high and short-lived one, whose energy is no guide to how strongly the face binds it.", "rev-vdW-DF2": 4.97, "r²SCAN+rVV10": 5.21, "optB88-vdW": 4.65, "RPBE": 9.55}, {"member": "NiAl(100)", "note": "It has a pose 1.27 eV lower in rev-vdW-DF2 that counts as broken, though its Ni–C distance is only 2.58 Å, so its energy depends on where a bond is taken to end. In DFT 2 of its 6 starts didn't stay whole, and the lowest of those became Ni(tmeda)Cl* + C2H5*, so this minimum may be a high and short-lived one, whose energy is no guide to how strongly the face binds it.", "rev-vdW-DF2": 4.65, "r²SCAN+rVV10": 5.31, "optB88-vdW": 4.31, "RPBE": 8.29}, {"member": "NiAl(110)", "rev-vdW-DF2": 5.86, "r²SCAN+rVV10": 6.5, "optB88-vdW": 5.5, "RPBE": 9.31}, {"member": "Ni₂Al₃(10-11)", "note": "It has a pose 0.84 eV lower in rev-vdW-DF2 that counts as broken, though its Ni–C distance is only 2.53 Å, so its energy depends on where a bond is taken to end. In DFT 2 of its 4 starts didn't stay whole, and the lowest of those became Ni(tmeda)Cl* + C2H5*, so this minimum may be a high and short-lived one, whose energy is no guide to how strongly the face binds it.", "rev-vdW-DF2": 3.83, "r²SCAN+rVV10": 4.47, "optB88-vdW": 3.5, "RPBE": 7.21}], "agreement": {"margin": 0.05, "all methods but RPBE": {"on_each_member's_sign": {"agree": 4, "disagree": 0}, "on_each_pair's_order": {"agree": 5, "disagree": 1}}, "all methods": {"on_each_member's_sign": {"agree": 4, "disagree": 0}, "on_each_pair's_order": {"agree": 4, "disagree": 2}}, "r²SCAN+rVV10 against rev-vdW-DF2": {"on_each_member's_sign": {"agree": 4, "disagree": 0}, "on_each_pair's_order": {"agree": 5, "disagree": 1}, "mean_difference": 0.545, "mean_absolute_difference_as_percent_of_the_mean_size": 11.3, "mean_absolute_difference_in_changes_between_members_as_percent_of_their_mean_size": 19.7}, "optB88-vdW against rev-vdW-DF2": {"on_each_member's_sign": {"agree": 4, "disagree": 0}, "on_each_pair's_order": {"agree": 6, "disagree": 0}, "mean_difference": -0.338, "mean_absolute_difference_as_percent_of_the_mean_size": 7.0, "mean_absolute_difference_in_changes_between_members_as_percent_of_their_mean_size": 2.0}, "RPBE against rev-vdW-DF2": {"on_each_member's_sign": {"agree": 4, "disagree": 0}, "on_each_pair's_order": {"agree": 5, "disagree": 1}, "mean_difference": 3.76, "mean_absolute_difference_as_percent_of_the_mean_size": 77.9, "mean_absolute_difference_in_changes_between_members_as_percent_of_their_mean_size": 59.1}}}]}